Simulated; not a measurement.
{"property": "migration barrier of a dopant or an impurity", "host": "AlAs", "host_structure": "zinc-blende", "guest": "Cr", "defect": "interstitial Cr", "charge": 1, "unpaired_electrons": 5, "choice_of_charge": "A rough first look in r²SCAN tried the charges +3, +2, +1 and 0. This one was taken as the lowest of those over part of the gap. It needn't be the stable one at a given Fermi level.", "definition": "The highest point of the lowest path that was found on which the guest can travel without end in at least one direction, counted from the defect's lowest form (a form is a relaxed local minimum), at a fixed charge and spin. As for diffusion in equilibrium, the path needn't pass through that form, though a guest that starts there has to get out of it first. The guest may take a host atom's site while that atom stays beside it (within 3.3 Å for the lowest form, unless the path has a lower one, and about 4.7 Å on the way, or 0.3 Å more in the larger cell). It leaves out the energy to form the defect, and any trapping at others.", "method": "Plane-wave PAW DFT in our DFT code, on the host's r²SCAN lattice, with the supercell fixed and all atoms free. Forms were relaxed from many starts and joined by climbing-image elastic bands, in r²SCAN at 420 eV, in 64 sites with 2×2×2 k-points. The search then went on from its low forms and hops in 216 sites with one mean-value k-point. In all it took 45 relaxations and 10 bands in r²SCAN. r²SCAN's barrier is from single points on the deciding structures, at 520 eV with 2×2×2 k-points. HSE06's adds to each of those the change from r²SCAN to HSE06 in the 64-site cell, where both relaxed the forms and the bands. HSE06 had no search of its own. The number of unpaired electrons was held, and a path on which it changes could be lower. A charged cell has a uniform background, and no correction, which would nearly cancel in a barrier. There is no zero-point, thermal, spin–orbit or added dispersion term.", "known_errors": "Against measured barriers of interstitials, r²SCAN missed 13 in covalent semiconductors, mostly silicon, by 0.11 eV on average (at worst 0.75 too low); 5 of H, Li and He in TiO₂, SnO₂ and In₂O₃ by 0.42 eV on average (at worst 1.15 too low); and 10 loosely measured ones, most in nitrides, by 0.43 eV on average (at worst 1.15 too low). HSE06 did about as well. None was of a halogen or in HfO₂, ZrO₂ or Al₂O₃, and a measured barrier can include trapping or be along a harder direction. The search can miss a lower form or path. A second one, with other random starts and twice the effort, moved 3 of 97 barriers by over 0.1 eV. VASP, on the same structures, came within 0.02 eV of 18 r²SCAN barriers of closed-shell defects in hosts with a gap, on average, and 0.11 at worst.", "migration_barrier_eV": {"r2SCAN": 0.73, "HSE06": 0.71}, "r2SCAN_barrier_is_for_travel": "in all three dimensions", "directions": {"about": "These are r²SCAN's as relaxed, and those by extent count from form A. Directions and planes are in the conventional cell, and stand for their equivalents, which together may span more dimensions than one path does. All but the lowest had a lighter search, and so are upper bounds.", "r2SCAN_barriers_by_extent_of_travel_eV": {"in all three dimensions": 0.73}}, "path": {"about": "Structures and energies here are r²SCAN's as relaxed, before the final single points, and energies count from form A. A letter stands for all of a form's copies by symmetry, and a hop may be taken either way. Up to five of the lowest forms are listed, with those on the path. Other atoms than those named may lie well off their sites.", "forms": {"A": {"r2SCAN_energy_eV": 0.0, "is": "Cr between the sites. Nearest to the guest are 4 As at 2.54 Å and 6 Al at 2.90 Å."}, "B": {"r2SCAN_energy_eV": 0.39, "is": "Cr between the sites. Nearest to the guest are 4 Al at 2.63 Å and 6 As at 2.83 to 2.84 Å."}}, "hops": [{"hop": 1, "between": ["A", "B"], "largest_moves": "Cr by 2.5 Å", "r2SCAN_energies_along_it_eV": [0.0, 0.34, 0.73, 0.61, 0.45, 0.39], "is_the_highest": true}], "a_sequence_of_hops_that_repeats": [1, 1], "at_the_highest_saddle": "Nearest to the guest are 3 As at 2.48 Å and 3 Al at 2.56 Å."}, "r2SCAN_as_relaxed_by_sites_in_the_supercell_eV": {"64": 0.74, "216": 0.73, "64, for the larger cell's form and saddle": 0.74}, "structures": {"about": "The cells are the host's r²SCAN ones. The atoms are those within 4.5 Å of the guest, in Å from it, as r²SCAN relaxed them. The saddle needn't lie beside the lowest form.", "space_group": "F-43m (216)", "conventional_cell_ang": [[5.678, 0.0, 0.0], [0.0, 5.678, 0.0], [0.0, 0.0, 5.678]], "supercell_ang": [[0.0, 0.0, 17.034], [17.034, 0.0, 0.0], [0.0, 17.034, 0.0]], "lowest_form": ["Cr 0.00 0.00 0.00", "As -1.47 -1.47 1.47", "As -1.46 1.47 -1.47", "As 1.47 -1.46 -1.47", "As 1.47 1.47 1.47", "Al 0.00 -2.90 0.00", "Al -2.90 0.00 0.00", "Al 0.00 0.00 2.90", "Al 0.00 0.00 -2.90", "Al 2.90 0.00 0.00", "Al 0.00 2.90 0.00"], "highest_saddle": ["Cr 0.00 0.00 0.00", "As 2.26 0.72 0.72", "As -0.72 0.72 -2.26", "As -0.72 -2.26 0.72", "Al -2.29 -0.82 -0.81", "Al 0.81 -0.82 2.29", "Al 0.82 2.29 -0.82", "Al -2.08 2.08 2.08", "As -0.67 3.54 0.67", "As -3.54 0.67 0.67", "As -0.67 0.67 3.54", "As 2.14 -2.14 -2.14", "Al 3.61 -0.74 -0.74", "Al 0.74 -0.74 -3.61", "Al 0.74 -3.61 -0.74"]}, "warnings_in_any_run_including_those_set_aside": {"cutoff_below_recommended": "The cutoff of 420 eV is below the recommended 500 eV.", "neb_end_point": "The first end point is at least 0.389 eV higher than another geometry on the same side of the energy maximum, so the barrier from this end point is underestimated."}, "run_times": ["a first look at one charge, with several r²SCAN relaxations side by side, in our DFT code (65 atoms): 1,750 s on 16 vCPUs (AMD EPYC).", "a stretch of the search, which is many r²SCAN relaxations and elastic bands, in our DFT code (65 atoms): 5,258 s on 16 vCPUs (AMD EPYC).", "r²SCAN single point, in our DFT code, 2 runs (65 atoms): 114 to 128 s each on 16 vCPUs (AMD EPYC).", "a stretch of the search, which is many r²SCAN relaxations and elastic bands, in our DFT code (217 atoms): 2,166 s on 32 vCPUs (AMD EPYC).", "r²SCAN single point, at the higher cutoff and on the finer mesh, in our DFT code, 2 runs (217 atoms): 588 to 664 s each on 16 vCPUs (AMD EPYC).", "relaxations in r²SCAN and then in HSE06, in our DFT code (65 atoms): 487 s on 16 vCPUs (AMD EPYC).", "elastic bands in r²SCAN and then in HSE06, with their ends' relaxations, in our DFT code (65 atoms): 992 s on 32 vCPUs (AMD EPYC).", "HSE06 single point, in our DFT code (65 atoms): 316 s on 16 vCPUs (AMD EPYC)."]}